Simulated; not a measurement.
{"formula": "Ti3Ni4Al", "space_group": "P4/mmm", "property": "magnetic ground state among collinear orders", "method": {"name": "r²SCAN", "program": "dft", "known_error": "On metals of V to Ni other than oxides and halides in our tests, it told rightly whether a magnet has a net moment or is an antiferromagnet in 82 of 96, made strong magnets' net moments 14% too large on average, and gave moments to 13 of 22 that have no magnetic order. Its competing phases and elements may have used any of our builds. Put on one zero, their energies agreed within 0.13 meV per atom in nine of ten, but about one magnetic run in fifty ended in another state."}, "caution": "Some of these results are doubtful; see the notes after them.", "values": {"magnetic_order": "none", "kind_of_order_is_decided_in_this_method": false, "net_moment_μB_per_formula_unit": 0.0}, "structure": {"cell": {"a": 4.203, "c": 5.885}, "sites": [["Ti", "1a", 0, 0, 0], ["Ti", "1b", 0, 0, 0.5], ["Ti", "1c", 0.5, 0.5, 0], ["Ni", "4i", 0, 0.5, 0.2473], ["Al", "1d", 0.5, 0.5, 0.5]], "relaxed_in": "r²SCAN", "starting_structure": "a calculated one from the Alexandria database"}, "ground_state": {"method": "r²SCAN", "program": "dft", "energy_above_hull_meV_per_atom": 70}, "notes_on_the_results": {"notes": ["A second start reached a lower form with another magnetic state, so the kind of order isn't decided.", "Started from a learned potential's guess instead, DFT relaxes the crystal into another form, with space group P4/mmm and 12.94 Å³ per atom, which is 15 meV per atom lower, and which the energy above the hull doesn't count. That form is ferromagnetic, with moments of up to 0.56 μB within atomic spheres.", "No lower state came from starting with parallel or opposed spins."]}}